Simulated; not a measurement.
{"formula": "Ba2NiPt4Ge3", "space_group": "P-4m2", "property": "magnetic ground state among collinear orders", "method": {"name": "r²SCAN", "program": "dft", "known_error": "On metals of V to Ni other than oxides and halides in our tests, it told rightly whether a magnet has a net moment or is an antiferromagnet in 82 of 96, made strong magnets' net moments 14% too large on average, and gave moments to 13 of 22 that have no magnetic order. Its competing phases and elements may have used any of our builds. Put on one zero, their energies agreed within 0.13 meV per atom in nine of ten, but about one magnetic run in fifty ended in another state."}, "notes": ["The moments are spins alone, and a site's is that within a sphere whose radius is about 0.4 of its atom's shortest bond.", "A label such as Pt3 counts that element's sites, in the structure's order.", "The values with spin–orbit coupling rest on a further run, with no atom moved and the spins started along c. All the others leave it out.", "Plain r²SCAN's moments in the antiferromagnetic metals that we tested were about right where the measured ones are large, but 1 to 2 μB too high where those are about 2 μB or less. Plain r²SCAN also gives moments, small or large, to many metals that have no magnetic order."], "caution": "Some of these results are doubtful; see the notes after them.", "values": {"magnetic_order": "antiferromagnetic", "kind_of_order_is_decided_in_this_method": true, "net_moment_μB_per_formula_unit": 0.0, "site_moments_μB": {"Ni": [0.8, -0.8], "Pt3": [0.07, -0.07, 0.0]}, "with_spin_orbit": {"sizes_of_spin_moments_μB": {"Ni": 0.78}}, "without_it_on_the_same_k_points": {"sizes_of_spin_moments_μB": {"Ni": 0.81}}, "list_of_orders": [{"order": "the ground state's order (spins opposed in half of the Ni–Ni pairs at 4.47 Å and all at 10.24 Å)", "energy_meV_per_magnetic_atom": -10.7}, {"order": "spins opposed in half of the Ni–Ni pairs at 4.47 Å and half at 10.24 Å", "energy_meV_per_magnetic_atom": -6.7}, {"order": "parallel spins", "energy_meV_per_magnetic_atom": 0}, {"order": "spins opposed in half of the Ni–Ni pairs at 4.47 Å and none at 10.24 Å", "energy_meV_per_magnetic_atom": 3.0}, {"order": "spins opposed in all of the Ni–Ni pairs at 4.47 Å and all at 10.24 Å", "energy_meV_per_magnetic_atom": 29}]}, "structure": {"cell": {"a": 4.462, "c": 10.269}, "sites": [["Ba", "2g", 0, 0.5, 0.2429], ["Ni", "1a", 0, 0, 0], ["Pt", "1c", 0.5, 0.5, 0.5], ["Pt", "1d", 0, 0, 0.5], ["Pt", "2g", 0, 0.5, 0.8787], ["Ge", "1b", 0.5, 0.5, 0], ["Ge", "2g", 0, 0.5, 0.6221]], "relaxed_in": "r²SCAN", "starting_structure": "a calculated one from the Alexandria database"}, "ground_state": {"method": "r²SCAN", "program": "dft", "energy_above_hull_meV_per_atom": 102}, "notes_on_the_results": {"notes": ["By their coarse meshes of k-points, the list's energies can be several meV off.", "Spins are opposed in half of the Ni–Ni pairs at 4.46 Å and in all at 6.31 Å. The spins form alternating (101) layers, 4.1 Å apart.", "This is the lowest state found from eight collinear starts. The list's distances and energies, per Ni, are from rougher runs with fewer k-points, on the structure to which parallel spins first relaxed. With the two compared states relaxed and with the full k-points, this state lies 4.1 meV per Ni below parallel spins. The list leaves out further states, from +5.3 up.", "Parallel spins gain 16.6 meV per Ni by a distortion that changes the crystal's symmetry, to which an opposed order led, and the comparison allows for that.", "In its magnetic order, a distortion shifts atoms by up to 0.03 Å, which is averaged out in the structure that is given."]}}